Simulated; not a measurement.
{"material": "amorphous La₀.₉Al₀.₁O₀.₉₁N₀.₃₉ on Si", "family": "amorphous insulators on silicon, germanium and other cubic channels", "design": {"channel": "Si", "host": "La", "guest": "Al", "share": 0.1, "nitrogen": 0.3}, "what": "one periodic stack of partly crystallised La₀.₉Al₀.₁O₀.₉₁N₀.₃₉ and Si(001), with two interfaces", "formula": "Al5La41N22O52Si88", "method": "A stack is periodic, with two abrupt interfaces on Si(001), and has no native oxide, interlayer, hydrogen or fixed charge. The insulator has just enough extra anions to take the electrons of the faces' cut bonds. The insulator was melted and quenched between the faces by the learned potential PET-MAD, with every mass set to 25 u, under restraints that keep the channel whole, its back bonds free of anions, the anions apart and the film unpolarised. Then r²SCAN relaxed it for up to about eight steps at one k-point, with the channel's inner planes held, and lined up the two sides by the potentials at their atoms. The insulator's edges are medians over 6 cells of the glass alone, which PET-MAD quenched and r²SCAN relaxed. They are from PBE0 with 1/ε∞ of exact exchange, in one snapshot of PET-MAD's zero-point and 300 K vibrations. The channel's edges are HSE06's at r²SCAN's lattice, with the valence edge raised as spin–orbit coupling raises r²SCAN's. The code is our DFT code, but for the channel's lattice and spin–orbit shift and the glass's ε∞, which are VASP's.", "check_against_measurements": {"summary": "This method failed its check, against internal photoemission from one group on 12 channels and photoemission from seven groups on silicon. Between channels, a change in the insulator's conduction edge over the channel's valence edge was 0.68 eV off (root mean square), where 0.5 was allowed and predicting no change gives 0.70. A change of insulator was 0.69 eV off for electrons, against 0.64, and 0.87 for holes, against 0.92. Without silica, both were about twice as far off as predicting no change. Against internal photoemission, the conduction edges of insulators other than silica lay 0.5 eV too low on silicon, on average, and 0.5 eV too high on germanium. Barriers for holes were 0.7 eV too high on average, and Al₂O₃'s and HfO₂'s on silicon 0.9 to 2.3 eV too high. Nine of the alloy channels weren't compared, SiGe among them. The channel's gap, which the barrier for electrons subtracts, is unchecked, as are the density, the permittivity and the bonds.", "properties": {}}, "caveats": ["The potential feels no long-range field, and it sets where the ions near the interface end up, and so the interface's dipole. Melting eight pairs again in r²SCAN moved their mean barriers by up to 0.7 eV, and the standard errors leave that out.", "A stack has a gap if r²SCAN gives it over 0.3 eV at its one k-point. The others are averaged in, and the mean is unsound if they are the majority.", "By our own rule, a cell is partly crystallised if its cations' strongest Bragg peak is over half a perfect crystal's. Glassy ones have 0.15 to 0.4 of it, and some lie between.", "The hybrid's gaps of these glasses can miss those of real films by about 2 eV either way. Silica's is 9.9 eV against a measured 8.9 (Afanas'ev and Stesmans, 2000)."], "against_photoemission": "This very pair wasn't compared. In the check's AlLaO₃ on Si, the insulator's conduction edge over the channel's valence edge is within 0.1 eV of one group's measured value, and the barrier for holes is 0.36 eV above what follows from that group's gap of the insulator. Nitrogen moves the valence edge, and this design may miss by another amount.", "this_stack": {"electron_barrier_ev": 0.27, "hole_barrier_ev": 1.721, "r2scan_gap_at_one_k_point_ev": 1.11}, "mean_of_all_stacks": {"electron_barrier_ev": 0.643, "hole_barrier_ev": 1.344, "percent_with_a_gap": 100.0}, "partly_crystallised": true, "strongest_bragg_peak_of_the_cations": 0.679, "mean_atom_of_the_channel_faces": {"bonds_to_insulator_anions": 2.0, "bonds_to_insulator_cations": 0.0, "bonds_along_the_face": 0.0, "share_with_under_four_bonds": 0.0}, "largest_force_left_ev_angstrom": 0.15, "quench_ps": 13.8, "structure_from_learned_potential": {"lattice_angstrom": [[10.88, 0.0, 0.0], [0.0, 10.88, 0.0], [0.0, 0.0, 33.043]], "sites_fractional": [["Si", 0.9801, 0.9697, 0.4091], ["Si", 0.2812, 0.2661, 0.4149], ["Si", 0.0332, 0.5171, 0.4112], ["Si", 0.2374, 0.7326, 0.4093], ["Si", 0.5146, 0.0256, 0.4129], ["Si", 0.7277, 0.2306, 0.4131], ["Si", 0.4775, 0.4833, 0.4148], ["Si", 0.7743, 0.7616, 0.4116], ["Si", 0.133, 0.3686, 0.3712], ["Si", 0.3768, 0.1266, 0.3701], ["Si", 0.1299, 0.8756, 0.3694], ["Si", 0.3771, 0.6207, 0.3694], ["Si", 0.6264, 0.3781, 0.3727], ["Si", 0.8744, 0.124, 0.3716], ["Si", 0.6215, 0.871, 0.3739], ["Si", 0.8785, 0.6168, 0.3717], ["Si", 0.0008, 0.2489, 0.3304], ["Si", 0.2516, 0.0032, 0.3291], ["Si", 0.0007, 0.7473, 0.3297], ["Si", 0.2497, 0.498, 0.3288], ["Si", 0.502, 0.2539, 0.3299], ["Si", 0.7473, 0.9978, 0.3307], ["Si", 0.5011, 0.7495, 0.33], ["Si", 0.7491, 0.4995, 0.3301], ["Si", 0.125, 0.125, 0.2881], ["Si", 0.375, 0.375, 0.2881], ["Si", 0.125, 0.625, 0.2881], ["Si", 0.375, 0.875, 0.2881], ["Si", 0.625, 0.125, 0.2881], ["Si", 0.875, 0.375, 0.2881], ["Si", 0.625, 0.625, 0.2881], ["Si", 0.875, 0.875, 0.2881], ["Si", 0.0, 0.0, 0.2469], ["Si", 0.25, 0.25, 0.2469], ["Si", 0.0, 0.5, 0.2469], ["Si", 0.25, 0.75, 0.2469], ["Si", 0.5, 0.0, 0.2469], ["Si", 0.75, 0.25, 0.2469], ["Si", 0.5, 0.5, 0.2469], ["Si", 0.75, 0.75, 0.2469], ["Si", 0.125, 0.375, 0.2058], ["Si", 0.375, 0.125, 0.2058], ["Si", 0.125, 0.875, 0.2058], ["Si", 0.375, 0.625, 0.2058], ["Si", 0.625, 0.375, 0.2058], ["Si", 0.875, 0.125, 0.2058], ["Si", 0.625, 0.875, 0.2058], ["Si", 0.875, 0.625, 0.2058], ["Si", 0.0, 0.25, 0.1646], ["Si", 0.25, 0.0, 0.1646], ["Si", 0.0, 0.75, 0.1646], ["Si", 0.25, 0.5, 0.1646], ["Si", 0.5, 0.25, 0.1646], ["Si", 0.75, 0.0, 0.1646], ["Si", 0.5, 0.75, 0.1646], ["Si", 0.75, 0.5, 0.1646], ["Si", 0.125, 0.125, 0.1235], ["Si", 0.375, 0.375, 0.1235], ["Si", 0.125, 0.625, 0.1235], ["Si", 0.375, 0.875, 0.1235], ["Si", 0.625, 0.125, 0.1235], ["Si", 0.875, 0.375, 0.1235], ["Si", 0.625, 0.625, 0.1235], ["Si", 0.875, 0.875, 0.1235], ["Si", 0.0005, 0.0008, 0.0817], ["Si", 0.2505, 0.2512, 0.0818], ["Si", 0.9987, 0.5023, 0.0817], ["Si", 0.2511, 0.7538, 0.0809], ["Si", 0.5009, 0.9987, 0.0807], ["Si", 0.7476, 0.2538, 0.0822], ["Si", 0.5019, 0.5, 0.0807], ["Si", 0.7512, 0.7487, 0.0807], ["Si", 0.1281, 0.3799, 0.0411], ["Si", 0.3772, 0.1307, 0.0401], ["Si", 0.1312, 0.8868, 0.039], ["Si", 0.3807, 0.6292, 0.0397], ["Si", 0.6311, 0.3809, 0.0383], ["Si", 0.8761, 0.1304, 0.0422], ["Si", 0.6297, 0.8735, 0.0384], ["Si", 0.8762, 0.6258, 0.0384], ["Si", 0.9825, 0.2738, 0.0014], ["Si", 0.2768, 0.9962, 0.9942], ["Si", 0.0285, 0.736, 0.0009], ["Si", 0.2311, 0.5281, 0.0001], ["Si", 0.5255, 0.2308, 0.9992], ["Si", 0.7349, 0.0271, 0.9999], ["Si", 0.4823, 0.773, 0.9949], ["Si", 0.7777, 0.4802, 0.9927], ["O", 0.893, 0.5194, 0.5449], ["La", 0.2665, 0.9923, 0.838], ["O", 0.8636, 0.1444, 0.7935], ["La", 0.9915, 0.2287, 0.464], ["N", 0.6714, 0.8019, 0.8779], ["N", 0.6156, 0.1254, 0.881], ["La", 0.2026, 0.7615, 0.5932], ["La", 0.7599, 0.7565, 0.9418], ["N", 0.3784, 0.8827, 0.9848], ["La", 0.5318, 0.7809, 0.4766], ["La", 0.0105, 0.0374, 0.5815], ["N", 0.8489, 0.9703, 0.7053], ["La", 0.0384, 0.7384, 0.8381], ["La", 0.5126, 0.6966, 0.6619], ["N", 0.1285, 0.6309, 0.9811], ["O", 0.7532, 0.9059, 0.599], ["O", 0.482, 0.7333, 0.7307], ["La", 0.9815, 0.2688, 0.8404], ["La", 0.7158, 0.0666, 0.653], ["La", 0.4845, 0.0279, 0.7434], ["N", 0.6182, 0.1294, 0.4273], ["O", 0.8774, 0.1785, 0.6241], ["O", 0.4396, 0.5219, 0.631], ["Al", 0.9468, 0.5405, 0.5967], ["O", 0.3444, 0.2914, 0.8722], ["La", 0.2553, 0.7838, 0.73], ["O", 0.6026, 0.4948, 0.6963], ["N", 0.2727, 0.992, 0.7222], ["O", 0.7302, 0.7095, 0.456], ["La", 0.2696, 0.4847, 0.8492], ["O", 0.8532, 0.4235, 0.6976], ["La", 0.9649, 0.5317, 0.751], ["O", 0.0455, 0.2043, 0.9623], ["La", 0.7621, 0.2347, 0.9235], ["O", 0.6006, 0.2688, 0.6143], ["O", 0.397, 0.8521, 0.8798], ["O", 0.1464, 0.1732, 0.6136], ["O", 0.7967, 0.9821, 0.9561], ["O", 0.0806, 0.5199, 0.8074], ["O", 0.2877, 0.4717, 0.9573], ["O", 0.3025, 0.7676, 0.4547], ["O", 0.6125, 0.0867, 0.5472], ["O", 0.1673, 0.6342, 0.8855], ["O", 0.8986, 0.6554, 0.8858], ["O", 0.0354, 0.2991, 0.7378], ["La", 0.0124, 0.011, 0.7628], ["La", 0.5468, 0.5367, 0.7659], ["La", 0.0036, 0.5158, 0.9255], ["N", 0.5016, 0.5698, 0.8703], ["La", 0.036, 0.2841, 0.6652], ["N", 0.8847, 0.3735, 0.9782], ["La", 0.4755, 0.3392, 0.6685], ["O", 0.6333, 0.9574, 0.7837], ["Al", 0.5085, 0.1604, 0.5846], ["O", 0.0369, 0.2026, 0.5311], ["N", 0.4016, 0.2615, 0.5564], ["O", 0.11, 0.3695, 0.8886], ["O", 0.4485, 0.9805, 0.4563], ["O", 0.8997, 0.8698, 0.7986], ["O", 0.8754, 0.8687, 0.4203], ["O", 0.0468, 0.7054, 0.7197], ["La", 0.7811, 0.3346, 0.5798], ["La", 0.7702, 0.2519, 0.7439], ["O", 0.0056, 0.4499, 0.4558], ["O", 0.9044, 0.118, 0.8848], ["La", 0.243, 0.7812, 0.9296], ["O", 0.7721, 0.6068, 0.7825], ["N", 0.2471, 0.0382, 0.9441], ["O", 0.218, 0.1983, 0.4546], ["O", 0.2811, 0.2627, 0.6862], ["Al", 0.5167, 0.7379, 0.8865], ["O", 0.1791, 0.8548, 0.7949], ["La", 0.7326, 0.5667, 0.8547], ["O", 0.0364, 0.0128, 0.4527], ["La", 0.2828, 0.0288, 0.6516], ["N", 0.131, 0.6296, 0.4244], ["N", 0.7799, 0.291, 0.4574], ["O", 0.4697, 0.2817, 0.9554], ["La", 0.7631, 0.7075, 0.5693], ["N", 0.7804, 0.5313, 0.6178], ["O", 0.4022, 0.1349, 0.7945], ["La", 0.784, 0.4948, 0.4806], ["O", 0.0461, 0.4237, 0.6115], ["O", 0.4999, 0.5691, 0.4566], ["O", 0.1342, 0.1365, 0.8073], ["O", 0.2746, 0.525, 0.5413], ["N", 0.1051, 0.914, 0.6282], ["La", 0.7478, 0.8106, 0.7513], ["N", 0.5731, 0.7901, 0.5465], ["La", 0.1882, 0.3173, 0.5644], ["La", 0.2633, 0.5367, 0.4738], ["La", 0.2323, 0.9782, 0.4807], ["O", 0.1166, 0.8979, 0.8801], ["O", 0.9828, 0.7979, 0.9573], ["La", 0.5648, 0.2255, 0.4928], ["O", 0.3247, 0.7817, 0.6548], ["La", 0.7493, 0.9864, 0.8442], ["N", 0.6268, 0.1247, 0.981], ["O", 0.3705, 0.4275, 0.7811], ["O", 0.1741, 0.9123, 0.5414], ["O", 0.7573, 0.6901, 0.6874], ["N", 0.6485, 0.4027, 0.5267], ["La", 0.9466, 0.8088, 0.6665], ["N", 0.3786, 0.3745, 0.4346], ["O", 0.6479, 0.3582, 0.7855], ["N", 0.5013, 0.015, 0.616], ["O", 0.8228, 0.3777, 0.8727], ["N", 0.7248, 0.5346, 0.9474], ["N", 0.5197, 0.7291, 0.9461], ["Al", 0.7536, 0.5304, 0.6737], ["La", 0.508, 0.5061, 0.9432], ["La", 0.2444, 0.2568, 0.757], ["O", 0.5985, 0.1784, 0.7048], ["La", 0.0162, 0.0073, 0.9344], ["O", 0.9934, 0.6938, 0.6], ["La", 0.5191, 0.2619, 0.837], ["La", 0.25, 0.2627, 0.9354], ["La", 0.5049, 0.0045, 0.928], ["La", 0.4777, 0.4713, 0.5644], ["Al", 0.5985, 0.9391, 0.575]]}, "structure_after_r2scan": {"lattice_angstrom": [[10.88, 0.0, 0.0], [0.0, 10.88, 0.0], [0.0, 0.0, 33.043]], "sites_fractional": [["Si", 0.9778, 0.9706, 0.409], ["Si", 0.2808, 0.267, 0.4169], ["Si", 0.0276, 0.5217, 0.4117], ["Si", 0.2316, 0.7341, 0.4097], ["Si", 0.5126, 0.0258, 0.4131], ["Si", 0.7256, 0.2292, 0.4132], ["Si", 0.478, 0.4822, 0.4147], ["Si", 0.7726, 0.7656, 0.4128], ["Si", 0.1315, 0.3715, 0.373], ["Si", 0.3736, 0.1272, 0.3711], ["Si", 0.1275, 0.8765, 0.3692], ["Si", 0.3738, 0.6206, 0.3703], ["Si", 0.626, 0.3777, 0.3728], ["Si", 0.8733, 0.1246, 0.3716], ["Si", 0.6197, 0.8715, 0.3744], ["Si", 0.8746, 0.6197, 0.3721], ["Si", 0.0017, 0.2494, 0.3307], ["Si", 0.2509, 0.0033, 0.3291], ["Si", 0.9994, 0.747, 0.3296], ["Si", 0.2489, 0.4975, 0.329], ["Si", 0.5002, 0.2531, 0.33], ["Si", 0.7465, 0.9973, 0.3307], ["Si", 0.4999, 0.7483, 0.3303], ["Si", 0.7485, 0.4995, 0.3299], ["Si", 0.125, 0.125, 0.2881], ["Si", 0.375, 0.375, 0.2881], ["Si", 0.125, 0.625, 0.2881], ["Si", 0.375, 0.875, 0.2881], ["Si", 0.625, 0.125, 0.2881], ["Si", 0.875, 0.375, 0.2881], ["Si", 0.625, 0.625, 0.2881], ["Si", 0.875, 0.875, 0.2881], ["Si", 0.0, 0.0, 0.2469], ["Si", 0.25, 0.25, 0.2469], ["Si", 0.0, 0.5, 0.2469], ["Si", 0.25, 0.75, 0.2469], ["Si", 0.5, 0.0, 0.2469], ["Si", 0.75, 0.25, 0.2469], ["Si", 0.5, 0.5, 0.2469], ["Si", 0.75, 0.75, 0.2469], ["Si", 0.125, 0.375, 0.2058], ["Si", 0.375, 0.125, 0.2058], ["Si", 0.125, 0.875, 0.2058], ["Si", 0.375, 0.625, 0.2058], ["Si", 0.625, 0.375, 0.2058], ["Si", 0.875, 0.125, 0.2058], ["Si", 0.625, 0.875, 0.2058], ["Si", 0.875, 0.625, 0.2058], ["Si", 0.0, 0.25, 0.1646], ["Si", 0.25, 0.0, 0.1646], ["Si", 0.0, 0.75, 0.1646], ["Si", 0.25, 0.5, 0.1646], ["Si", 0.5, 0.25, 0.1646], ["Si", 0.75, 0.0, 0.1646], ["Si", 0.5, 0.75, 0.1646], ["Si", 0.75, 0.5, 0.1646], ["Si", 0.125, 0.125, 0.1235], ["Si", 0.375, 0.375, 0.1235], ["Si", 0.125, 0.625, 0.1235], ["Si", 0.375, 0.875, 0.1235], ["Si", 0.625, 0.125, 0.1235], ["Si", 0.875, 0.375, 0.1235], ["Si", 0.625, 0.625, 0.1235], ["Si", 0.875, 0.875, 0.1235], ["Si", 0.0007, 0.0001, 0.0819], ["Si", 0.2496, 0.2509, 0.082], ["Si", 0.9975, 0.5019, 0.0814], ["Si", 0.2506, 0.753, 0.0814], ["Si", 0.5004, 0.9958, 0.0808], ["Si", 0.7484, 0.2525, 0.083], ["Si", 0.5004, 0.5006, 0.0813], ["Si", 0.7499, 0.7491, 0.0807], ["Si", 0.1261, 0.377, 0.0407], ["Si", 0.3733, 0.1255, 0.0412], ["Si", 0.1289, 0.8832, 0.0392], ["Si", 0.3767, 0.6265, 0.0398], ["Si", 0.6288, 0.3786, 0.0404], ["Si", 0.8741, 0.1277, 0.0427], ["Si", 0.6243, 0.8673, 0.037], ["Si", 0.8708, 0.6239, 0.0381], ["Si", 0.9768, 0.2729, 0.0016], ["Si", 0.2738, 0.9897, 0.9949], ["Si", 0.0231, 0.7339, 0.0009], ["Si", 0.2263, 0.5278, 0.9999], ["Si", 0.5224, 0.2292, 0.0027], ["Si", 0.7303, 0.0256, 0.0012], ["Si", 0.4727, 0.7619, 0.9922], ["Si", 0.7669, 0.4765, 0.9935], ["O", 0.8868, 0.5247, 0.5427], ["La", 0.2634, 0.965, 0.83], ["O", 0.83, 0.1713, 0.7897], ["La", 0.9851, 0.2319, 0.4623], ["N", 0.6562, 0.8371, 0.8859], ["N", 0.6111, 0.1367, 0.8823], ["La", 0.1944, 0.7734, 0.5925], ["La", 0.751, 0.7483, 0.9424], ["N", 0.376, 0.8789, 0.9828], ["La", 0.5269, 0.7827, 0.4759], ["La", 0.0033, 0.0436, 0.5803], ["N", 0.8233, 0.9618, 0.7045], ["La", 0.0199, 0.7449, 0.837], ["La", 0.5104, 0.7068, 0.661], ["N", 0.1229, 0.6295, 0.9811], ["O", 0.7538, 0.9085, 0.5997], ["O", 0.451, 0.7216, 0.7275], ["La", 0.9821, 0.2634, 0.84], ["La", 0.7109, 0.0775, 0.6534], ["La", 0.4994, 0.0199, 0.7441], ["N", 0.6178, 0.1273, 0.4279], ["O", 0.8769, 0.1831, 0.6246], ["O", 0.4452, 0.53, 0.6323], ["Al", 0.9453, 0.5456, 0.5936], ["O", 0.3733, 0.3357, 0.8823], ["La", 0.2396, 0.7986, 0.7229], ["O", 0.6183, 0.4739, 0.7008], ["N", 0.2849, 0.0073, 0.7225], ["O", 0.7278, 0.7159, 0.4577], ["La", 0.2509, 0.4797, 0.8485], ["O", 0.8686, 0.4413, 0.6984], ["La", 0.9939, 0.5322, 0.7487], ["O", 0.0327, 0.204, 0.9612], ["La", 0.7655, 0.2301, 0.9264], ["O", 0.603, 0.272, 0.6153], ["O", 0.3894, 0.8532, 0.8782], ["O", 0.1447, 0.1761, 0.6098], ["O", 0.7889, 0.9807, 0.9571], ["O", 0.0755, 0.454, 0.8057], ["O", 0.2832, 0.4725, 0.9573], ["O", 0.2985, 0.7711, 0.4547], ["O", 0.6131, 0.0925, 0.5482], ["O", 0.1515, 0.63, 0.8836], ["O", 0.8855, 0.6547, 0.8859], ["O", 0.0315, 0.2521, 0.7301], ["La", 0.9699, 0.0467, 0.7552], ["La", 0.5011, 0.5588, 0.7757], ["La", 0.9964, 0.51, 0.9246], ["N", 0.5091, 0.5909, 0.8555], ["La", 0.0401, 0.29, 0.6609], ["N", 0.8799, 0.3755, 0.9798], ["La", 0.4734, 0.3468, 0.6683], ["O", 0.6185, 0.9108, 0.7854], ["Al", 0.5102, 0.1664, 0.5851], ["O", 0.0108, 0.2127, 0.5311], ["N", 0.3972, 0.2673, 0.5602], ["O", 0.1131, 0.3575, 0.8893], ["O", 0.4463, 0.9833, 0.4569], ["O", 0.8961, 0.8904, 0.7984], ["O", 0.8744, 0.8712, 0.4231], ["O", 0.0339, 0.716, 0.7148], ["La", 0.7825, 0.3373, 0.5768], ["La", 0.7428, 0.3085, 0.7433], ["O", 0.9956, 0.4529, 0.4556], ["O", 0.8966, 0.1105, 0.8837], ["La", 0.2408, 0.7796, 0.9278], ["O", 0.8382, 0.6145, 0.7869], ["N", 0.2325, 0.0348, 0.9465], ["O", 0.2186, 0.2034, 0.4579], ["O", 0.274, 0.27, 0.6834], ["Al", 0.5142, 0.7435, 0.8827], ["O", 0.196, 0.7997, 0.7942], ["La", 0.7384, 0.5471, 0.8503], ["O", 0.0361, 0.0168, 0.4522], ["La", 0.284, 0.0398, 0.6487], ["N", 0.1236, 0.6347, 0.4262], ["N", 0.7742, 0.2908, 0.4581], ["O", 0.459, 0.2868, 0.9618], ["La", 0.761, 0.711, 0.5652], ["N", 0.7852, 0.5324, 0.6175], ["O", 0.4106, 0.1263, 0.7957], ["La", 0.7758, 0.496, 0.4786], ["O", 0.0512, 0.4337, 0.6072], ["O", 0.5043, 0.5691, 0.4559], ["O", 0.1268, 0.1232, 0.8052], ["O", 0.2721, 0.5234, 0.5387], ["N", 0.0959, 0.9204, 0.6312], ["La", 0.7598, 0.7951, 0.7515], ["N", 0.5736, 0.7971, 0.5466], ["La", 0.1817, 0.3202, 0.5595], ["La", 0.2621, 0.5355, 0.4716], ["La", 0.2298, 0.9799, 0.4795], ["O", 0.111, 0.8952, 0.8767], ["O", 0.9729, 0.7962, 0.958], ["La", 0.5619, 0.2274, 0.4916], ["O", 0.3254, 0.7991, 0.6504], ["La", 0.7373, 0.9925, 0.843], ["N", 0.6242, 0.1266, 0.9829], ["O", 0.3576, 0.4172, 0.7811], ["O", 0.1694, 0.9268, 0.5424], ["O", 0.7384, 0.691, 0.686], ["N", 0.6427, 0.4052, 0.5269], ["La", 0.926, 0.8107, 0.661], ["N", 0.384, 0.3714, 0.436], ["O", 0.6428, 0.405, 0.7947], ["N", 0.5042, 0.0221, 0.6174], ["O", 0.8368, 0.3801, 0.8772], ["N", 0.7074, 0.5245, 0.9481], ["N", 0.4997, 0.7122, 0.9429], ["Al", 0.7541, 0.5321, 0.6731], ["La", 0.4949, 0.4907, 0.9336], ["La", 0.243, 0.2311, 0.7538], ["O", 0.5948, 0.1907, 0.7083], ["La", 0.0101, 0.0028, 0.9334], ["O", 0.9877, 0.7008, 0.5962], ["La", 0.5135, 0.2668, 0.8374], ["La", 0.2481, 0.2581, 0.9388], ["La", 0.5179, 0.9938, 0.928], ["La", 0.473, 0.4726, 0.5641], ["Al", 0.5996, 0.9444, 0.5757]]}, "definitions": "The barrier for holes is the channel's valence edge less the insulator's, and that for electrons is the insulator's conduction edge less the channel's. By our own rule, the glass's valence edge passes over one filled level for every 20 anions, which in oxides usually puts it 0.2 to 0.7 eV under the highest, and with nitrogen can put it further. Its conduction edge passes over up to as many empty levels that are spread over fewer than ten atoms.", "run_times": ["r²SCAN and HSE06 on the channel's crystal in our DFT code (8 atoms): 26 s on 16 vCPUs (Intel Xeon).", "melt, quench and vibrations of the glass with PET-MAD, 6 runs (92 atoms): 1,644 to 2,955 s each on 4 vCPUs (AMD EPYC).", "r²SCAN relaxation of the glass in our DFT code, 6 runs (92 atoms): 288 to 841 s each on 16 vCPUs (AMD EPYC, Intel Xeon).", "levels of the glass in our DFT code, once with HSE06 and twice with dielectric-dependent PBE0, 6 runs (92 atoms): 302 to 746 s each on 16 vCPUs (AMD EPYC, Intel Xeon).", "melt and quench of the insulator on the channel with PET-MAD, 10 runs (208 atoms): 498 to 1,017 s each on 16 vCPUs (AMD EPYC, Intel Xeon).", "r²SCAN relaxation of the stack in our DFT code, 10 runs (208 atoms): 173 to 416 s each on 16 vCPUs (AMD EPYC, Intel Xeon)."]}